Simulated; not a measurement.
{"title": "Diffusion of Sb through CsCl-type RuSi, by Ru vacancies", "series": ["Guests in CsCl-type RuSi, on the Ru site", "Sb in silicides, on a metal's site"], "method": "Plane-wave PAW DFT in our DFT code, in a neutral periodic cell of the ideal crystal, of fixed size, at 0 K, with no zero-point energy or spin–orbit coupling. The learned potential PET-OMat-S 1.0 proposed starting structures, and gives none of the values. r²SCAN relaxed them with quicker settings: a 2×2×2 k-mesh, a smearing of 0.2 eV, coarser grids, larger cores for a host's late metals, and plane waves that fade out around 390 eV. r²SCAN's energies are single points at those structures, on a 6×6×6 mesh (interpolated from a coarser one) with that cutoff at 450 eV and a search for lower electronic and magnetic states, and are extrapolated from a smearing of 0.1 eV to none. PBEsol, RPBE and optB86b-vdW gave single points on the coarse mesh, with spin only where r²SCAN has moments and with those structures stretched to each one's own lattice, and take r²SCAN's correction for the mesh.", "search": "The potential found 8 forms and tried 59 paths between them. r²SCAN then made 9 relaxations, screened the saddles that could matter by single points, and made 7 climbing-image elastic bands, from bent starts. No saddle's vibrations were calculated. The search allows one vacancy, within 5.3 Å of the guest, and at most one host atom on a wrong site, so it leaves out clusters of vacancies. This is diffusion through the perfect lattice, while in a real film grain boundaries are often much faster.", "definitions": "The migration barrier is the highest saddle of the lowest path found on which the guest can travel without end, over the defect's lowest form. The pair has to travel as a whole, so the vacancy must also get round the guest, or leave it and come back. A binding energy is positive where the two attract. The activation energies are the highest saddle over the lone guest on its site, with and without the cost of making the vacancy, and hold at low temperature while few guests are paired. But where a vacancy costs less than the binding energy, most guests on these sites are paired in equilibrium, so the one with equilibrium vacancies counts from the pair, and equals the migration barrier. Clusters aren't allowed for. A guest that prefers another sort of site has to pay that difference too. A removed host atom goes to a reservoir at either of two limits. Each is where the host meets that pure element (hexagonal close-packed Ru; diamond-cubic Si) or, if that comes first, where the other element's vacancies cost nothing. Each method has its own limits, which are named as in r²SCAN. These are outer bounds, which ignore antisites, the host's other compounds and any that the guest would form. A relaxation volume is by how much the defect would swell a free crystal, and directions are on the conventional cell's three axes.", "known_errors": "Against measurements, the main method's activation energies with equilibrium vacancies, taken at a pure element's chemical potential or midway between the two and not at these records' narrower limits, were 51% off on average (2.25 eV, and at worst 101% too high, for Mo in MoSi₂) for 10 cases in TiC, ZrC, NbC, NiAl, MoSi₂, TiSi₂, CoSi₂ and TiN, and 9 were too high. That misses our mark for the values. The other functionals erred alike. The cell's size and the search's limits explain a part. The rest, which wasn't tested, is probably that real samples are off stoichiometry, and diffuse by clusters of defects or along boundaries. So diffusion in a real film may be many decades faster. The barrier wasn't checked apart from the other terms. In tests, a final mesh 1.6 times as dense moved 9 barriers by 0.01 eV on average (0.4% of their size, and 0.03 eV at most), and 21 vacancies' formation energies by 0.03 eV on average (1.4% of their size, and 0.13 eV at most). Cells of twice the size moved 14 barriers by 0.09 eV on average (3.0% of their size, and 0.39 eV at most), and 12 vacancies' formation energies by 0.07 eV on average (2.3% of their size, and 0.29 eV at most). VASP in our DFT code's place moved 7 barriers by 0.01 eV on average (0.3% of their size, and 0.02 eV at most), and 4 vacancies' formation energies by 0.01 eV on average (0.3% of their size, and 0.02 eV at most). The search can miss a lower path or form. Of 53 routes that a test searched again, twice as hard and with other potentials, 4 ended with a saddle or a resting form over 0.1 eV lower, and 2 with one that much higher, by up to 23% of the barrier. Binding energies are less sure in proportion. The denser mesh moved 7 of them by 0.03 eV on average (9% of their size, and 0.06 eV at most), and the larger cells moved 10 by 0.04 eV (10%, and 0.14 eV at most).", "doubts": ["Some of these results are doubtful; see the notes after them."], "host": {"name": "CsCl-type RuSi", "structure": "CsCl type", "space_group": "Pm-3m (221)", "r²SCAN lattice constants, Å": [2.914, 2.914, 2.914], "r²SCAN bulk modulus, GPa": 279, "supercell": "108 sites, at least 12.36 Å from their images", "formation energy, eV per atom": {"r²SCAN": -0.65, "PBEsol": -0.71, "RPBE": -0.6, "optB86b-vdW": -0.59}, "r²SCAN mean Bader charges, e": {"Ru": -0.78, "Si": 0.78}, "r²SCAN chemical potentials, in eV from the pure elements'": {"Si-rich": {"Ru": -1.3, "Si": 0.0}}}, "values": {"migration barrier, eV": {"r²SCAN": 3.21, "PBEsol": 3.31, "RPBE": 2.93, "optB86b-vdW": 3.03}, "vacancy's formation energy, eV": {"against pure Ru": {"r²SCAN": 1.98, "PBEsol": 2.03, "RPBE": 1.86, "optB86b-vdW": 1.89}, "Ru-rich (where Si vacancies cost nothing)": {"PBEsol": 1.52, "RPBE": 1.13, "optB86b-vdW": 1.31}, "Si-rich": {"r²SCAN": 0.68, "PBEsol": 0.6, "RPBE": 0.66, "optB86b-vdW": 0.71}}, "activation energy with equilibrium vacancies, eV": {"Ru-rich (where Si vacancies cost nothing)": {"r²SCAN": 3.41, "PBEsol": 4.2, "RPBE": 3.44, "optB86b-vdW": 3.71}, "Si-rich": {"r²SCAN": 3.21, "PBEsol": 3.31, "RPBE": 2.97, "optB86b-vdW": 3.1}}, "binding energy of the lowest pair, eV": {"r²SCAN": 0.75, "PBEsol": 0.63, "RPBE": 0.62, "optB86b-vdW": 0.64}, "activation energy at a fixed concentration of vacancies, eV": {"r²SCAN": 2.46, "PBEsol": 2.68, "RPBE": 2.31, "optB86b-vdW": 2.39}, "r²SCAN binding energy of a pair 5.05 Å apart, partly with the quicker settings, eV": 0.59, "the path's highest hop that moves the guest": {"in which": "an atom of Si moves 2.51 Å and the guest moves 2.32 Å", "its top over the lowest pair, eV": {"r²SCAN": 1.16, "PBEsol": 1.06, "RPBE": 1.04, "optB86b-vdW": 1.06}}, "directions": "That barrier is for travel in all three dimensions."}, "rates": {"about": "Each is log₁₀ of a rate in s⁻¹, as ν exp(−E/kT) with that functional's energy. ν is 4.1 THz, the frequency in a sine-shaped well of the limiting hop's r²SCAN height, length and mass. That leaves out the entropy and the number of equivalent hops, which can add two or more decades, and an error of 0.1 eV is 0.75 decades at 400 °C.", "one pair's passages over the highest saddle": {"100 °C": {"r²SCAN": -30.8, "PBEsol": -32.1, "RPBE": -26.9, "optB86b-vdW": -28.3}, "400 °C": {"r²SCAN": -11.4, "PBEsol": -12.2, "RPBE": -9.3, "optB86b-vdW": -10.1}, "800 °C": {"r²SCAN": -2.5, "PBEsol": -2.9, "RPBE": -1.1, "optB86b-vdW": -1.6}}}, "the lowest form, in r²SCAN": {"form": "The guest is on a site of Si, 0.45 Å from its centre. Empty or shared site: Ru (2.2 Å from the guest). An atom of Si (2.6 Å from the guest) stands on a site of Ru.", "guest's nearest atoms' distances, Å": {"Si": [2.6, 2.77, 2.77, 2.97, 2.97, 3.26, 3.26], "Ru": [2.62, 2.62, 2.69, 2.69, 2.91, 2.93]}, "guest's Bader charge, e": 0.36, "guest's Bader volume, Å³": 17.3, "guest's moment, μB": 0.0, "relaxation volume, Å³": 9.6, "atoms around the guest (x y z from it, Å)": "Si -1.43 -1.43 1.63; Ru -1.20 1.81 -1.48; Ru 1.81 -1.20 -1.48; Ru -1.19 1.90 1.50; Ru 1.90 -1.19 1.50; Si -2.74 0.41 -0.04; Si 0.41 -2.74 -0.03; Ru 1.77 1.77 -1.47; Ru 1.79 1.79 1.48; Si 0.30 0.30 -2.94; Si 0.36 0.36 2.93; Si 3.24 0.33 0.01; Si 0.33 3.24 0.01"}, "the highest saddle, in r²SCAN": {"on a hop in which": "an atom of Ru moves 2.93 Å", "guest's nearest atoms' distances, Å": {"Ru": [2.64, 2.65, 2.73, 3.31, 3.43], "Si": [2.67, 2.68, 2.7, 2.81, 2.82, 2.9, 2.92, 3.09]}, "guest's Bader charge, e": 0.2, "guest's Bader volume, Å³": 17.7, "guest's moment, μB": 0.0, "relaxation volume, Å³": 17.5}, "path": {"about": "Energies here are r²SCAN's with the quicker settings, over form A, which is the lowest with the final ones. These hops can be repeated without end, and each round advances the guest by 2.06 Å along [1 -1 0] on average.", "forms": {"A": {"energy, eV": 0.0, "form": "The guest is on a site of Si, 0.45 Å from its centre. Empty or shared site: Ru (2.2 Å from the guest). An atom of Si (2.6 Å from the guest) stands on a site of Ru."}, "B": {"energy, eV": 0.1, "form": "The guest is on a site of Si, 0.24 Å from its centre. Empty or shared site: Ru (2.3 Å from the guest). An atom of Si (2.8 Å from the guest) stands on a site of Ru."}, "C": {"energy, eV": 0.36, "form": "The guest is on a site of Ru, 0.02 Å from its centre. Empty site: Ru (4.1 Å from the guest)."}, "D": {"energy, eV": 0.16, "form": "The guest is on a site of Ru, 0.22 Å from its centre. Empty site: Ru (4.8 Å from the guest)."}}, "hops": [{"from": "B", "to": "C", "in which": "an atom of Si moves 2.51 Å and the guest moves 2.32 Å", "top, eV": 1.22}, {"from": "C", "to": "D", "in which": "an atom of Ru moves 2.93 Å", "top, eV": 3.21}, {"from": "D", "to": "C", "in which": "an atom of Ru moves 2.93 Å", "top, eV": 3.21}, {"from": "C", "to": "B", "in which": "an atom of Si moves 2.51 Å and the guest moves 2.32 Å", "top, eV": 1.22}, {"from": "B", "to": "B", "in which": "an atom of Si moves 2.67 Å and an atom of Si moves 2.67 Å", "top, eV": 1.27}]}, "notes_on_the_results": {"doubts": ["In r²SCAN the guest and a vacancy on the Ru sites still attract by 0.59 eV when 5.05 Å apart. If that comes from the cell's size, that site's solution, binding and activation energies are off by up to as much.", "A host atom's hop limits the path, and atoms can take wrong sites well under its top. Cycles with two host atoms on wrong sites weren't tried, so the barrier is an upper bound.", "The host's atoms are arranged otherwise in the lowest pair than round the lone vacancy. The other methods take r²SCAN's choice for each, which may itself make their binding energies differ."]}, "run_times": ["r²SCAN relaxation of the perfect supercell, in our DFT code (108 atoms): 90 s on 16 vCPUs (Intel Xeon).", "r²SCAN single points at the full cutoff, on the fine mesh with a search for lower electronic states, and on the coarse mesh, in our DFT code, 8 runs (107 to 108 atoms): 38 to 54 s each on one H100.", "single points in PBEsol, RPBE, optB86b-vdW, in our DFT code, 4 runs (107 to 108 atoms): 10 to 26 s each on one H100.", "relaxations of a reference crystal or molecule in each functional, in our DFT code, 8 runs (2 to 8 atoms): 6 to 57 s each on 8 vCPUs (AMD EPYC).", "a search for forms and paths with the learned potential PET-OMat-S 1.0, which only proposes structures (107 atoms): 1,029 s on 8 vCPUs (Intel Xeon).", "a stretch of the search for the lowest path, which is many r²SCAN relaxations and elastic bands, in our DFT code (107 atoms): 141 s on one H100.", "a search for single sites' forms with the learned potential PET-OMat-S 1.0, which only proposes structures, 2 runs (107 to 108 atoms): 37 to 286 s each on 4 vCPUs (Intel Xeon).", "r²SCAN relaxations of one site, in our DFT code, 2 runs (107 to 108 atoms): 37 to 43 s each on 8 vCPUs (AMD EPYC, AMD EPYC 9755)."]}